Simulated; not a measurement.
{"formula": "La2Hf2O7", "space_group": "Fd-3m", "property": "the electronic and static permittivities, Born charges and optical vibrations at Γ", "method": {"name": "the dielectric response, starting from the crystal as relaxed in RPBE", "program": "our DFT code", "run_in": "RPBE", "as_run": ["Our DFT code calculated the response to a field and the vibrations at Γ by perturbation theory in RPBE, for the relaxed crystal."], "by_quantity": ["birefringence: RPBE, of the electrons alone, at long wavelengths; in size", "refractive index: RPBE, of the electrons alone, at long wavelengths"], "in_general": "Perturbation theory gives the electronic permittivity and, except in most magnets, the Born charges. Where it can't take the ground state's functional, another stands in. Harmonic vibrations give the ions' part. Against measurements, r²SCAN's electronic permittivity was typically 5% off (HSE06's 2%), at worst 31% high or 66% low, and the top frequency 3%. Across 120 crystals, r²SCAN's static permittivity was typically 4% off below 20, and 21% above. Our DFT code gives the electrons' response and force constants. A repeat uses VASP. Our own scripts take slopes where runs give only forces or Berry phases, impose symmetry and sum rules, find the modes, and apply Gonze and Lee's formulas."}, "notes": ["Our DFT code calculated the response to a field and the vibrations at Γ by perturbation theory in RPBE, for the relaxed crystal."], "structure": {"origin_choice": 2, "cell": {"a": 10.916}, "sites": [["La", "16c", 0, 0, 0], ["Hf", "16d", 0.5, 0.5, 0.5], ["O", "8a", 0.125, 0.125, 0.125], ["O", "48f", 0.4202, 0.125, 0.125]], "relaxed_in": "RPBE", "starting_structure": "a calculated one from the Materials Project"}, "values": {"electronic_permittivity": 4.58, "static_permittivity": 38.9, "refractive_index": 2.139, "birefringence": 0, "lowest_optical_vibration_at_Γ_in_cm⁻¹": 20, "highest_vibration_at_Γ_without_the_longitudinal_shift_in_cm⁻¹": 713, "highest_vibration_at_Γ_with_the_longitudinal_shift_in_cm⁻¹": 713}, "notes_on_the_results": {"notes": ["Electronic permittivity ε∞, with the ions held: 4.58. Well below the gap and above the vibrations, the mean gives a refractive index of 2.139.", "Born charges in e, as means over directions: La +4.13, Hf +5.46 (principal values +4.74, +5.82 and +5.82), O1 −2.80, O2 −2.73 (principal values −3.83, −2.43 and −1.93).", "Static permittivity, with the ions free and the cell held: 38.9. Of the 34.3 that the ions add to the mean, 10.7 comes from the vibration at 260 cm⁻¹ (kinetic energy 52% O, 34% Hf and 14% La), 8.75 from that at 71 cm⁻¹ (53% La and 41% Hf) and 7.14 from that at 121 cm⁻¹ (79% La and 14% O). The polar vibrations' mean frequency, weighted by what each adds and taken over inverse squares, is 113 cm⁻¹.", "Optical vibrations at Γ, without the longitudinal shift, run from 20 to 713 cm⁻¹, and number 63. The lowest one's kinetic energy is 99% La, and the highest one's 100% O. With the field that a long polar wave brings, the polar vibrations reach 607 cm⁻¹ at most, so the highest frequency is still the 713 of one that isn't polar."]}, "run_times": {"this_calculation": ["Our DFT code, RPBE DFPT Γ-point phonons, permittivity and Born charges with their ground state (22 atoms, 3×3×3 k-mesh, further k-points of its own for the field's response): 32 s on 16 vCPUs (AMD EPYC)."]}}